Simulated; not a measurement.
{"formula": "BaAgSF", "space_group": "P4/nmm", "property": "point defect", "of": {"defect": "N on S's site"}, "method": {"name": "HSE06 supercell at one k-point, with the atoms held where r²SCAN left them after a search in PBEsol, and corrected for its size", "program": "VASP 6.6.1, with our DFT code for the band gap and the permittivities, and pydefect 0.10.1 for the correction"}, "notes": ["Charges from +3 to −1 were calculated, in a supercell of 48 atoms whose images lie 9.5 Å apart. There, at one mean-value k-point, away from Γ, VASP relaxed 15 defect structures with PBEsol, and then, with r²SCAN, the best at each charge that the defect held. A relaxation stops, often at its first step in the second functional, once it is predicted to gain under 4 meV more in the first or 8 meV in the second, and that gain is counted. One that runs out of steps may have up to 50 meV left. The size correction (after Kumagai and Oba) uses a static permittivity of 12.3 to 17.7 by axis.", "Each charge's spin was chosen at a k-point that splits degenerate levels, and in PBEsol unless another came close there, so a higher one may be the true one. Only the nearest neighbours are listed, so longer bonds may be left out.", "The remaining notes are on the crystal's structure and ground state.", "r²SCAN puts Cu's and Ag's filled d levels too high, so such a compound's gap is typically 0.6 to 1.1 eV too narrow, and can close."], "caution": "Some of these results are doubtful; see the notes after them.", "values": {"host_band_gap_eV": 2.52, "stable_charges": [1, 0, -1], "transition_levels": [{"charges": "+1/0", "above_valence_band_eV": 0.43, "below_conduction_band_eV": 2.09}, {"charges": "0/-1", "above_valence_band_eV": 1.34, "below_conduction_band_eV": 1.18}]}, "structure": {"origin_choice": 2, "cell": {"a": 4.245, "c": 9.37}, "sites": [["Ag", "2a", 0.75, 0.25, 0], ["Ba", "2c", 0.25, 0.25, 0.3339], ["S", "2c", 0.25, 0.25, 0.8239], ["F", "2b", 0.75, 0.25, 0.5]], "relaxed_in": "r²SCAN", "starting_structure": "a calculated one from the Materials Project"}, "ground_state": {"method": "r²SCAN", "program": "our DFT code", "energy_above_hull_meV_per_atom": 0, "magnetic_order": "none"}, "notes_on_the_results": {"notes": ["VASP then ran HSE06 on three of the defect's structures and on the perfect cell, with the atoms held. Those are the states that were stable in r²SCAN or might become so, and the hybrid hasn't tested any other charge. The valence-band top is the perfect cell's highest level, moved by r²SCAN's step from its k-point to the true top, and the gap of 2.5 eV is HSE06's by our DFT code.", "As the Fermi level rises through the gap, the defect's charge goes from +1 to 0, then −1. (+1/0) lies 0.43 eV above the valence-band top and 2.09 eV below the conduction-band bottom. (0/−1) lies 1.34 eV above the valence-band top and 1.18 eV below the conduction-band bottom.", "Counting from the valence-band top, the study from r²SCAN's energies, in the same gap, has (+1/0) at 0.45 eV; (0/−1) at 1.39 eV.", "At a charge of −1, it has 4 Ag at 2.32 to 2.41 Å and 4 Ba at 3.27 to 3.31 Å, where S had 4 Ag at 2.69 Å and 4 Ba at 3.35 Å. At a charge of 0, with one unpaired electron and 84% of the atoms' spin on one N, it has 3 Ag at 2.20 to 2.84 Å and 4 Ba at 3.09 to 3.42 Å, where S had 4 Ag at 2.69 Å and 4 Ba at 3.35 Å (of which 1 Ag is now 3.23 Å away). At a charge of +1, with two unpaired electrons and 61% of the atoms' spin on one N, it has 4 Ag at 2.20 to 2.33 Å, where S had 4 Ag at 2.69 Å and 4 Ba at 3.35 Å (of which 4 Ba are now 3.74 Å away), and lies 0.7 Å off the site.", "HSE06 often makes so wide a gap too narrow, by a few tenths of an eV or, in the widest, by over 2 eV, so levels may lie further from one edge or both than is given, and one just inside the true gap may be missed."], "on_the_method": {"known_error": "Only two deep acceptors' levels were checked, which were 0.06 and 0.13 eV deeper than measured."}}, "run_times": {"this_property": ["Our DFT code, r²SCAN single point (8 atoms, 64 k-points): 4 s on 4 vCPUs (Intel Xeon 6975P-C).", "Our DFT code, HSE06 single point (8 atoms, 64 k-points): 10 s on 16 vCPUs (AMD EPYC).", "Our DFT code, r²SCAN single point with band energies (8 atoms, 147 k-points, bands at 4 k-points): 12 s on 4 vCPUs (Intel Xeon Platinum 8259CL).", "Our DFT code, r²SCAN DFPT Γ-point phonons, permittivity and Born charges with their ground state (8 atoms, 100 k-points, further k-points of its own for the field's response): 27 s on 16 vCPUs (AMD EPYC).", "pydefect, finite-size charge corrections, 17 runs: 1 to 3 s each on 4 vCPUs (AMD EPYC), summing to 34 s.", "Its runs, timed or not, include those on the perfect crystal, and the semilocal search for the defect's structures."]}}